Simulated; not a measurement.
{"formula": "BaLaCuTe3", "space_group": "Cmcm", "property": "effective masses", "method": {"name": "r²SCAN+rVV10 without spin–orbit coupling or phonons, as the bare bands' conductivity masses, averaged over each edge's carriers at 300 K", "program": "The DFT code and BoltzTraP2 26.3.1", "known_error": "In our tests against HSE06 with spin–orbit coupling, r²SCAN's mean masses were 8% off for the electrons of 12 semiconductors and 13% off for the holes of nine, which were mostly too light."}, "notes": ["A carrier's mass is the harmonic mean over directions.", "The distance to the next band is the least at one k-point, among the states within 0.1 eV of the edge.", "Spin–orbit coupling on its heavy atoms can change the masses markedly.", "Coordinates of k are in the reciprocal axes of the conventional cell.", "The remaining notes are on the crystal's structure and ground state.", "A measured crystal that otherwise matches it is reported with a distortion to a lower symmetry, which the calculated one lacks.", "r²SCAN+rVV10 puts Cu's and Ag's filled d levels too high, so such a compound's gap is typically 0.6 to 1.1 eV too narrow, and can close.", "With spin–orbit coupling a gap in r²SCAN+rVV10 is usually too narrow, so it needn't be nearer the real one than the gap without."], "values": {"electron_mass_mₑ": 0.56, "electron_masses_by_direction_mₑ": {"along a": 0.34, "along b": 0.81, "along c": 0.86}, "electron_density_of_states_mass_mₑ": 0.62, "effective_density_of_conduction_states_at_300_K_per_cm3": 1.2e+19, "conduction_bottom_at": "zone-boundary point k = (0, 1, 0)", "distance_to_the_next_conduction_band_eV": 0.34, "hole_mass_mₑ": 0.77, "hole_masses_by_direction_mₑ": {"along a": 0.51, "along b": 0.97, "along c": 1.1}, "hole_density_of_states_mass_mₑ": 0.86, "effective_density_of_valence_states_at_300_K_per_cm3": 2e+19, "valence_top_at": "Γ", "distance_to_the_next_valence_band_eV": 0.0}, "structure": {"cell": {"a": 4.524, "b": 14.792, "c": 11.868}, "sites": [["Ba", "4c", 0, 0.2527, 0.25], ["La", "4a", 0, 0, 0], ["Cu", "4c", 0, 0.5336, 0.25], ["Te", "4c", 0, 0.9303, 0.25], ["Te", "8f", 0, 0.3582, 0.5721]], "relaxed_in": "r²SCAN+rVV10", "starting_structure": "a calculated one from the Open Quantum Materials Database"}, "ground_state": {"method": "r²SCAN+rVV10", "program": "dft", "energy_above_hull_meV_per_atom": 0, "magnetic_order": "none"}, "run_times": {"this_property": ["r²SCAN+rVV10 single point with band energies, 6 runs (12 atoms, 81 k-points): from 13 s (bands at 34 k-points) to 35 s (bands at 243 k-points) on 16 vCPUs (AMD EPYC), summing to 2.5 min.", "BoltzTraP2, band interpolation and Boltzmann transport (12 atoms, 6 bands, 524 irreducible k-points): 13 s on 4 vCPUs (AMD EPYC).", "Together these used 41 vCPU-minutes."]}}